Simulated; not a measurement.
{"molecule": "PI3", "what": "The cross section and rate for the ionisation of phosphorus triiodide by electrons, with its polarisability, in the gas", "formula": "I3P", "about": "Each species is calculated as one molecule in vacuum, in its lowest form found. Molecules are chosen to fill series, and some have never been made.", "series": ["The ions of MI3, in the gas", "The ions of PX3, in the gas", "The ions of PH₃₋ₙIₙ, in the gas", "The ions of PIₙ, in the gas"], "method": {"structure": "The lowest form found of the neutral, a singlet, from starts that the learned potential OrbMol-v2 proposed. It was relaxed in ωB97X-D3(BJ), in PySCF.", "cross_section": "The binary-encounter-Bethe (BEB) model of Kim and Rudd (Phys. Rev. A 50, 3954), a formula with no fitted constant, on the binding and kinetic energies of Hartree–Fock orbitals from PySCF 2.15.1. Those are in def2-TZVP. The level with the largest share (92%) of the orbital that ωB97X-D3(BJ)'s ion lacks is moved to ωB97M-V's vertical ionisation energy, as is any that lies above that, and the others keep Hartree–Fock's energies, which are often too deep. The rates depend strongly on those levels, so they're rougher than the peak. It's the total over all the ions that a collision gives, but leaves out excitation followed by autoionisation. Orbitals of like energies are listed together. Atoms beyond Ne have that basis uncontracted, and SBKJC core potentials, after Huo and Kim (Chem. Phys. Lett. 319, 576). Ionisation from those cores is left out.", "on_G₀W₀'s_levels": "The same sum, on ωB97X-D3(BJ)'s orbitals in that basis, with their binding energies from PySCF's G₀W₀ (density-fitted, by analytic continuation), and with no level moved. Each estimates a band of the photoelectron spectrum, without spin–orbit coupling, though beyond about 20 eV a real band often breaks up into satellites. Levels that DFT puts deeper than 40 eV only keep DFT's energies, and are marked so. A level's make-up is Löwdin's, in the free atoms' orbitals.", "dipole_and_polarisability": "ωB97M-V without its VV10 term, in PySCF, with all electrons in x2c-TZVPPall and diffuse functions. The polarisability is the electronic part alone, from the dipole in small static fields."}, "checks_against_measurements": ["On 13 measured peak cross sections of main-group molecules (etchants, CO2 and halides of Si, Ga, Ge and Sn), BEB on Hartree–Fock's levels is off by a mean of 1.54 Å² (20.6%), and it misses the limits that were set beforehand (20% in values, 50% in their differences, and 85% of those with the right sign). Its mean signed error is -9.8%, and its largest is 3.71 Å². Its differences between related molecules are 38% off, and 10 of the 11 that are clearly not zero have the right sign. On those 13, BEB on G₀W₀'s levels is off by 22.7%, and misses the limits too. On 7 more (alcohols, oxides of nitrogen and C2H2), which are too few to judge, the two are off by 12.5% and 20.6%, or 16.1% and 19.5% with a rough value for SiMe4.", "The rates, and the cross sections away from the peak, aren't checked.", "On 240 measured photoelectron bands up to 20 eV, of 50 small closed-shell molecules with no metal (matched in order), G₀W₀ is off by a mean of 0.24 eV (1.6%) and at most 1.0 eV, which passes the limit of 3% that was set beforehand. On 58 measured first bands of closed shells, many with heavy atoms, G₀W₀ is off by a mean of 0.15 eV (1.3%) and at most 0.5 eV, which passes the limit of 3% that was set beforehand. Radicals' aren't checked.", "On 16 measured polarisabilities (of hydrides, halides, three metallocenes and OsO4), ωB97M-V is off by a mean of 0.31 Å³ (3.6%), which passes the limit of 6% that was set beforehand, as do its trends. It had no case like this one, so this counts as unchecked."], "vertical_ionisation_energy_eV": {"ωB97M-V": 8.99, "PBE0-D3(BJ)": 8.8, "r²SCAN-D4": 8.7, "B2GP-PLYP-D3(BJ)": 8.85, "CCSD(T)": 8.93}, "Hartree–Fock_orbitals_[binding_eV,kinetic_eV,electrons]": [[9.5, 15.4, 2, "moved to the ionisation energy"], [9.9, 14.6, 2], [10.2, 14.4, 4], [11.2, 12.9, 4], [13.0, 11.9, 2], [13.7, 13.8, 4], [20.0, 12.3, 2], [24.7, 10.6, 4], [27.3, 7.8, 2]], "BEB_cross_section_Å²": {"10 eV": 0.269, "12 eV": 2.13, "15 eV": 5.67, "20 eV": 10.6, "30 eV": 15.9, "50 eV": 18.8, "70 eV": 18.4, "100 eV": 16.8, "200 eV": 12.1, "500 eV": 6.59, "1000 eV": 3.87}, "its_peak": {"eV": 54, "Å²": 18.8}, "BEB_rate_coefficient_for_Maxwellian_electrons_m³_per_s": {"kT = 2 eV": {"value": 1e-15, "with_the_methods'_highest_and_lowest_ionisation_energies": [1e-15, 1.1e-15]}, "kT = 3 eV": {"value": 7.1e-15, "with_the_methods'_highest_and_lowest_ionisation_energies": [7.1e-15, 7.5e-15]}, "kT = 5 eV": {"value": 3.9e-14, "with_the_methods'_highest_and_lowest_ionisation_energies": [3.9e-14, 4e-14]}, "kT = 10 eV": {"value": 1.7e-13, "with_the_methods'_highest_and_lowest_ionisation_energies": [1.7e-13, 1.7e-13]}}, "on_G₀W₀'s_levels": {"G₀W₀_levels_[binding_eV,kinetic_eV,electrons,make-up]": [[9.2, 15.6, 2, "67% I 5p, 23% P 3p"], [9.5, 14.8, 2, "100% I 5p"], [9.7, 14.6, 4, "99% I 5p"], [10.6, 13.0, 4, "98% I 5p"], [12.2, 12.0, 2, "56% I 5p, 37% P 3p"], [13.0, 13.9, 4, "60% I 5p, 32% P 3p"], [18.0, 12.6, 2, "40% I 5s, 39% P 3s"], [21.5, 10.8, 4, "88% I 5s"], [23.4, 7.9, 2, "55% I 5s, 33% P 3s"]], "BEB_cross_section_Å²": {"10 eV": 0.414, "12 eV": 2.68, "15 eV": 6.74, "20 eV": 12.0, "30 eV": 17.8, "50 eV": 20.6, "70 eV": 20.1, "100 eV": 18.2, "200 eV": 13.0, "500 eV": 7.06, "1000 eV": 4.14}, "its_peak": {"eV": 52, "Å²": 20.7}, "BEB_rate_coefficient_for_Maxwellian_electrons_m³_per_s": {"kT = 2 eV": 1.2e-15, "kT = 3 eV": 8.5e-15, "kT = 5 eV": 4.6e-14, "kT = 10 eV": 1.9e-13}, "agreement": "Its first level, at 9.22 eV, is within 1% of ωB97M-V's vertical ionisation energy without its spin–orbit shift. Its peak is 10% above that on Hartree–Fock's levels, and its rate at kT = 3 eV is 19% above theirs."}, "in_ωB97M-V": {"dipole_moment_D": 0.04, "mean_polarisability_Å³": 20.0}, "atoms_in_ωB97X-D3(BJ)_Å": "P 0.000 0.000 0.000; I -1.391 1.473 1.313; I 0.162 1.244 -2.063; I 2.168 0.437 0.968", "run_times": ["ωB97X-D3(BJ) relaxations of a neutral species, with its vibrations, and its single points in four functionals and with spin–orbit coupling, and its ions at that structure, its Hartree–Fock orbitals and its dipole in small fields, in PySCF (4 atoms): 372 s on 8 vCPUs (AMD EPYC).", "ωB97X-D3(BJ) single points of a neutral and its cation, with the neutral's Hartree–Fock orbitals and G0W0 levels, in PySCF (4 atoms): 73 s on 4 vCPUs (AMD EPYC)."]}